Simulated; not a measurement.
{"formula": "TlS", "space_group": "I4/mcm", "property": "surface energy and band edges", "of": {"face": "(1 0 0)", "termination": "S, with 2 Tl at 1.35 Å beneath it as cut"}, "method": {"name": "r²SCAN+rVV10 on a slab, with HSE06 for the band edges that are marked so", "program": "dft", "known_error": "In our tests on ten faces, ionisation energies were on average 0.4 eV off in HSE06 and 0.8 in r²SCAN, and up to 1.1 and 1.7 too low (MgO), and seven faces' affinities 0.3 and 0.4 eV off on average, and up to 0.9 and 1.2; the surface energy is untested."}, "notes": ["The cut breaks 15.0 Tl–S (3.34 Å) bonds per nm², for the two new faces together.", "The slab is bare and stoichiometric. A learned potential (PET-OMat) chose its cut and starting positions, from which r²SCAN+rVV10 relaxed it, with its middle held. A reconstruction may have been missed.", "The remaining notes are on the crystal's structure and ground state.", "Without spin–orbit coupling, a narrow gap in r²SCAN+rVV10 of a compound of Sb, Te, Hg or Tl can be too wide as well as too narrow."], "structure": {"cell": {"a": 7.761, "c": 6.855}, "sites": [["Tl", "4a", 0, 0, 0.25], ["Tl", "4b", 0, 0.5, 0.25], ["S", "8h", 0.1745, 0.6745, 0]], "relaxed_in": "r²SCAN+rVV10", "starting_structure": "a measured one from the Crystallography Open Database", "slab": {"atoms": 40, "thickness_A": 19.4, "surface_cell": {"a": 6.86, "b": 7.76, "gamma": 90.0}}}, "values": {"surface_energy_J_per_m2": 0.35, "ionisation_energy_eV": 5.56, "electron_affinity_eV": 4.96, "ionisation_energy_hse06_eV": 5.76, "electron_affinity_hse06_eV": 4.7, "gap_at_face_eV": 0.6, "tensile_surface_stress_averaged_over_directions_N_per_m": 0.1, "outer_atoms_move_out_from_slab_middle_A": {"S": -0.05}}, "ground_state": {"method": "r²SCAN+rVV10", "program": "dft", "energy_above_hull_meV_per_atom": 0, "magnetic_order": "none"}, "notes_on_the_results": {"notes": ["The values leave out spin–orbit coupling, which takes the crystal's gap from 0.60 to 0.58 eV, and can move both band edges."]}, "run_times": {"this_property": ["The learned potential PET-OMat, first guess at the structure, which DFT may not use (8 atoms): 9 s on 4 vCPUs (AMD EPYC).", "The learned potential PET-OMat, screening and relaxations of candidate slabs, 3 runs (at most 128 atoms): from 63 s (1 face) to 6.8 min (13 faces) on 16 vCPUs (AMD EPYC), summing to 11 min.", "r²SCAN+rVV10 relaxation in a fixed cell, 6 runs (cell with vacuum): from 15 s (24 atoms, 12 k-points, 5 steps) to 48 s (64 atoms, 6 k-points, 6 steps) on 16 vCPUs (AMD EPYC), summing to 3.2 min.", "r²SCAN+rVV10 single point, 9 runs: from 10 s (16 atoms, 105 k-points) to 1.8 min (64 atoms, 12 k-points, cell with vacuum) on 16 vCPUs, summing to 4.1 min.", "r²SCAN+rVV10 single point, 3 runs: from 16 s (8 atoms, 180 k-points) to 23 s (24 atoms, 9 k-points, cell with vacuum) on 4 vCPUs (AMD EPYC), summing to 55 s.", "r²SCAN+rVV10 single point with band energies, 3 runs (cell with vacuum): from 20 s (40 atoms, 20 k-points, bands at 16 k-points) to 68 s (64 atoms, 12 k-points, bands at 17 k-points) on 16 vCPUs (AMD EPYC), summing to 2.1 min.", "r²SCAN+rVV10 single point with band energies (8 atoms, 5×5×5 k-mesh, bands at 1 k-point): 7 s on 4 vCPUs (AMD EPYC).", "HSE06 single point with band energies (8 atoms, 5×5×5 k-mesh, bands at 5 k-points): 18 s on 16 vCPUs (AMD EPYC).", "HSE06 single point, 3 runs (cell with vacuum): from 43 s (24 atoms, 9 k-points) to 2.2 min (40 atoms, 6 k-points) on 16 vCPUs (AMD EPYC), summing to 4.9 min.", "Together these used 6.9 vCPU-hours.", "These runs were for 3 cuts of its faces together."]}}